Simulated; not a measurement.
{"formula": "Ca3Bi2O", "space_group": "Cmcm", "property": "surface energy and work function", "of": {"face": "(0 2 1)", "termination": "Bi, with Ca at 0.50 Å beneath it as cut"}, "method": {"name": "r²SCAN+rVV10 on a slab", "program": "dft", "known_error": "In our r²SCAN tests, work functions were 0.2 eV too low on average and up to 0.7 (37 faces of 16 crystals), and five elements' mean surface energies within 21% of measurement; compounds' are untested."}, "notes": ["The surface stress is rough: in our test on one face of a metal, it went from 0.8 to 1.9 N/m with the mesh and the thickness.", "The cut breaks 19.3 Ca–Bi (3.31 to 3.55 Å) bonds per nm², for the two new faces together.", "The slab is bare and stoichiometric. A learned potential (PET-OMat) chose its cut and starting positions, from which r²SCAN+rVV10 relaxed it. A reconstruction may have been missed, and no other thickness was tried.", "The values leave out spin–orbit coupling."], "caution": "Some of these results are doubtful; see the notes after them.", "structure": {"cell": {"a": 3.694, "b": 24.343, "c": 7.025}, "sites": [["Ca", "4c", 0, 0.2033, 0.25], ["Ca", "8f", 0, 0.4039, 0.5041], ["Bi", "4c", 0, 0.0016, 0.25], ["Bi", "4c", 0, 0.818, 0.25], ["O", "4c", 0, 0.6498, 0.25]], "relaxed_in": "r²SCAN+rVV10", "starting_structure": "a calculated one from the Alexandria database", "slab": {"atoms": 24, "thickness_A": 12.2, "surface_cell": {"a": 3.69, "b": 14.17, "gamma": 97.5}}}, "values": {"surface_energy_J_per_m2": 0.74, "work_function_eV": 3.94, "tensile_surface_stress_averaged_over_directions_N_per_m": 0.9, "outer_atoms_move_out_from_slab_middle_A": {"Bi": -0.03}}, "ground_state": {"method": "r²SCAN+rVV10", "program": "dft", "energy_above_hull_meV_per_atom": 38, "magnetic_order": "none"}, "notes_on_the_results": {"notes": ["The final run, on a finer mesh than the relaxation's, leaves forces of up to 0.13 eV/Å, so the moves are rough."]}, "run_times": {"this_property": ["The learned potential PET-OMat, first guess at the structure, which DFT may not use (12 atoms): 10 s on 4 vCPUs (AMD EPYC).", "The learned potential PET-OMat, screening and relaxations of candidate slabs, 3 runs (at most 112 atoms): from 23 s (1 face) to 4.1 min (14 faces) on 16 vCPUs, summing to 5.6 min.", "r²SCAN+rVV10 relaxation in a fixed cell, 2 runs (cell with vacuum): 15 s (12 atoms, 60 k-points, 4 steps) and 2.3 min (48 atoms, 18 k-points, 6 steps) on 16 vCPUs.", "r²SCAN+rVV10 single point, 2 runs (cell with vacuum): 11 s (12 atoms, 120 k-points) and 57 s (48 atoms, 32 k-points) on 16 vCPUs (AMD EPYC).", "r²SCAN+rVV10 single point, 4 runs: from 1.8 min (12 atoms, 720 k-points) to 3.5 min (12 atoms, 736 k-points) on 4 vCPUs (Intel Xeon), summing to 10 min.", "r²SCAN+rVV10 relaxation in a fixed cell (24 atoms, 30 k-points, cell with vacuum, 7 steps): 61 s on 16 vCPUs (AMD EPYC).", "Together these used 3.4 vCPU-hours.", "These runs were for 3 cuts of its faces together."]}}